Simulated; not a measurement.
{"formula": "NbNiPd2", "space_group": "Pmmn", "property": "orbital make-up of the electronic states", "method": {"name": "r²SCAN, with Löwdin's projections of the states", "program": "our DFT code", "known_error": "In our tests on 61 crystals, our DFT code and VASP agreed within 0.05 eV on a centre and 1 point on a share nine times in ten, but another choice of orbitals often changes a share by 10 to 60% of itself, and typically moves a centre by 0.1 eV, or by 0.3 for an early metal's d and 0.7 for a metal's p."}, "notes": ["Our DFT code projects the states on free atoms' orbitals, made orthogonal by Löwdin's method, and our own script averages over energy, so counts and shares are approximate.", "A shell's centre is the mean energy of the middle 80% of its filled states, over all its element's atoms, and its marks are the means around their 10% and 90% points. Its count includes its share of the bonds, so a formally empty shell has one too.", "Energies are from the Fermi level, and states are counted down to −12 eV, or −17 for Nb 4d. A shell may have gaps between its marks, so its centre is a mean and needn't be a level. Weight in a distant band can pull a mark far out, and the centre too.", "Densities of states are of both spins, and are converged to about 5%, except beside narrow peaks and in dips. Those at the Fermi level are averaged over about 0.1 eV, so beside a steep edge they take in its tail.", "The rest of the states lies in shells that aren't named, such as most elements' outer s, or in no orbital, as between the atoms. Most metals' empty p shells aren't projected on, so their neighbours' counts and shares take in part of that weight."], "values": {"filled_shells": {"Nb 4d": {"electrons_per_atom": 4.2, "centre_eV": -3.0, "lower_mark_eV": -5.4, "upper_mark_eV": -0.6}, "Ni 3d": {"electrons_per_atom": 8.8, "centre_eV": -1.74, "lower_mark_eV": -3.6, "upper_mark_eV": -0.7}, "Pd 4d": {"electrons_per_atom": 9.2, "centre_eV": -3.75, "lower_mark_eV": -5.4, "upper_mark_eV": -1.6}}, "states_at_the_fermi_level_per_eV_per_atom": 0.55, "mean_states_per_eV_per_atom_in_ranges_from_the_fermi_level": {"−1.5 to 0 eV": 1.16, "−0.3 to 0 eV": 0.65, "0 to 0.3 eV": 0.51, "0 to 1.5 eV": 0.62}, "shares_at_the_fermi_level_percent": {"Nb 4d": 38, "Ni 3d": 25, "Pd 4d": 19, "the rest": 19}, "states_at_the_fermi_level_per_eV_per_atom_of_its_element": {"Nb 4d": 0.83, "Ni 3d": 0.54, "Pd 4d": 0.21}}, "structure": {"origin_choice": 2, "cell": {"a": 4.436, "b": 5.36, "c": 4.807}, "sites": [["Nb", "2a", 0.25, 0.25, 0.1431], ["Ni", "2b", 0.25, 0.75, 0.1591], ["Pd", "4e", 0.25, 0, 0.6651]], "relaxed_in": "r²SCAN", "starting_structure": "a calculated one from the Alexandria database"}, "ground_state": {"method": "r²SCAN", "program": "our DFT code", "energy_above_hull_meV_per_atom": 36, "magnetic_order": "none"}, "notes_on_the_results": {"notes": ["Within 1.5 eV of the Fermi level the density of states, per eV and atom and averaged over about 0.1 eV, is highest (1.94) at −1.45 eV. Within 1.5 eV of the Fermi level it is lowest (0.45) at −0.50 eV."]}, "run_times": {"this_property": ["Our DFT code, r²SCAN single point with density of states (8 atoms, 448 k-points, 2,520-point k-mesh for the density of states): 24 s on 16 vCPUs (AMD EPYC)."]}}